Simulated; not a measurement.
{"formula": "AuGaSn", "space_group": "P-1", "property": "Mössbauer parameters", "of": {"nucleus": "119Sn"}, "method": {"name": "r²SCAN", "program": "dft", "known_error": "In our tests its isomer shifts missed 27 measured ones by 0.12 mm/s on average, and its splittings were typically a quarter off, and too large for tin(II)."}, "notes": ["The parameters are for atoms at rest. Velocities are for the γ ray of 23.87 keV. The splitting has the sign of eQVzz, for the excited level's tabulated quadrupole moment Q of −132 mb (Stone, IAEA, INDC(NDS)-0833, 2021).", "The isomer shift is against CaSnO₃ or SnO₂, from the density at the nucleus by a straight line that is fitted to the measured shifts of 27 sites. How well it ranks similar crystals hasn't been tested.", "Spin–orbit coupling is left out, which can move the gradients at and beside Au and Sn. In our tests it moved some heavy elements' by next to nothing, and Bi's in Bi₂Se₃ by over half.", "The remaining notes are on the crystal's structure and ground state.", "r²SCAN puts grey tin, the reference for Sn, about 0.1 eV per atom too far below white tin, the metal (against the real difference in Mehl et al., arXiv:2010.07168). So a metal's formation energy can be about 0.1 eV too high for each Sn atom, as our fit to measured intermetallics also finds, with a wide scatter. That changes its energy above the hull only where elemental Sn is a competing phase."], "caution": "The crystal's structure or ground state is in some doubt; see the notes after the results.", "structure": {"cell": {"a": 4.432, "b": 5.046, "c": 6.489, "alpha": 71.03, "beta": 71.57, "gamma": 86.68}, "sites": [["Au", "2i", 0.2069, 0.1499, 0.2681], ["Ga", "2i", 0.391, 0.7182, 0.5487], ["Sn", "2i", 0.1837, 0.7305, 0.0603]], "relaxed_in": "r²SCAN", "starting_structure": "a calculated one from the Alexandria database"}, "values": {"sites": {"Sn": {"isomer_shift_mm_per_s": 2.55, "quadrupole_splitting_mm_per_s": -0.43, "Vzz_1e21_V_per_m2": 4.86, "asymmetry": 0.62, "Vzz_axis": "at 69° to its shortest bond (to Au)"}}}, "ground_state": {"method": "r²SCAN", "program": "dft", "energy_above_hull_meV_per_atom": 66, "magnetic_order": "none"}, "notes_on_the_results": {"notes": ["By Löwdin's projections, Sn's valence shell holds 1.62 s and 2.46 p electrons, of which the p orbital along the axis of Vzz holds 0.79 electrons, and the two across it 0.83 each on average. These counts move charge from anions to cations, so they compare only between sites with like neighbours, and to about 0.03 electron. In our tests an imbalance of under 0.2 electron followed the gradient poorly. In a few test crystals an s electron was worth about +3.6 mm/s of shift, and a p electron −0.4.", "The remaining notes are on the crystal's structure and ground state.", "Another structure of this formula, one from Alexandria in space group P4/nmm, lies 15 meV per atom below the crystal."]}, "run_times": {"this_property": ["r²SCAN single point with electric field gradients, 2 runs (6 atoms): 24 s (1,540 k-points) and 39 s (3,360 k-points) on 16 vCPUs (AMD EPYC).", "r²SCAN single point (6 atoms, 700 k-points): 15 s on 16 vCPUs (AMD EPYC).", "Together these used 21 vCPU-minutes."]}}